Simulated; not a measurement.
{"series": "Atoms on a site of S, in monolayer MoSSe", "what_changes": "what is put in", "about": "These values are gathered from the members' own records, and the series may have further members that aren't given here. A pair of members is compared in the methods that have both. The methods disagree on it if two put it in opposite orders, each by more than any stated margin, and it's otherwise too close to tell if one is within that margin. Signs are counted likewise. A percentage is null where the mean size is within the margin. Agreement between methods doesn't show that they're right.", "quantities": [{"quantity": "the neutral defect's formation energy, with every element from its own phase, in eV", "methods_and_checks": ["Plane-wave DFT, of single defects or pairs in free-standing monolayers, in cells of 72 to 252 sites at Γ, with no spin–orbit coupling. Each charge's lowest shape and spin was searched for, and charged cells are corrected to a lone defect. HSE06, r²SCAN+rVV10 and rev-vdW-DF2 are relaxed on their own lattices. The screened hybrid, whose exact exchange follows the sheet's screening, is a single point on HSE06's structure. X_Y is X on a site of Y, v a vacancy, ad an adatom and i an interstitial. The levels missed their lab check, by about 15% of the gap against 12 that were measured on substrates, and ordered those no better than chance. HSE06's type of doping was right in 24 of 26 cases. No formation energy was checked against a measurement."], "members": [{"member": "v_S", "HSE06": 3.15, "r²SCAN+rVV10": 3.19, "rev-vdW-DF2": 3.05}, {"member": "H_S", "HSE06": 2.66, "r²SCAN+rVV10": 2.74, "rev-vdW-DF2": 2.74}, {"member": "B_S", "HSE06": 4.02, "r²SCAN+rVV10": 4.02, "rev-vdW-DF2": 3.93}, {"member": "C_S", "HSE06": 3.99, "r²SCAN+rVV10": 3.87, "rev-vdW-DF2": 3.72}, {"member": "N_S", "HSE06": 2.33, "r²SCAN+rVV10": 1.95, "rev-vdW-DF2": 1.87}, {"member": "O_S", "HSE06": -0.79, "r²SCAN+rVV10": -1.12, "rev-vdW-DF2": -1.17}, {"member": "F_S", "HSE06": -0.24, "r²SCAN+rVV10": -0.52, "rev-vdW-DF2": -0.28}, {"member": "Si_S", "HSE06": 3.39, "r²SCAN+rVV10": 3.47, "rev-vdW-DF2": 3.27}, {"member": "P_S", "HSE06": 1.93, "r²SCAN+rVV10": 1.93, "rev-vdW-DF2": 1.88}, {"member": "Cl_S", "HSE06": 1.22, "r²SCAN+rVV10": 0.92, "rev-vdW-DF2": 1.05}, {"member": "Ge_S", "HSE06": 3.44, "r²SCAN+rVV10": 3.47, "rev-vdW-DF2": 3.25}, {"member": "As_S", "HSE06": 2.19, "r²SCAN+rVV10": 2.19, "rev-vdW-DF2": 2.16}, {"member": "Se_S", "HSE06": 0.24, "r²SCAN+rVV10": 0.31, "rev-vdW-DF2": 0.35}, {"member": "Br_S", "HSE06": 1.59, "r²SCAN+rVV10": 1.58, "rev-vdW-DF2": 1.68}, {"member": "Mo_S", "HSE06": 5.14, "r²SCAN+rVV10": 5.44, "rev-vdW-DF2": 5.52}, {"member": "Sb_S", "HSE06": 2.43, "r²SCAN+rVV10": 2.48, "rev-vdW-DF2": 2.36}, {"member": "Te_S", "HSE06": 0.88, "r²SCAN+rVV10": 0.98, "rev-vdW-DF2": 0.98}, {"member": "I_S", "HSE06": 2.1, "r²SCAN+rVV10": 2.14, "rev-vdW-DF2": 2.16}, {"member": "Au_S", "HSE06": 3.32, "r²SCAN+rVV10": 3.51, "rev-vdW-DF2": 3.3}, {"member": "Bi_S", "HSE06": 2.5, "r²SCAN+rVV10": 2.53, "rev-vdW-DF2": 2.43}], "agreement": {"margin": 0.1, "all methods": {"on_each_member's_sign": {"agree": 20, "disagree": 0}, "on_each_pair's_order": {"agree": 179, "disagree": 2, "too_close_to_tell": 9}}, "r²SCAN+rVV10 against HSE06": {"on_each_member's_sign": {"agree": 20, "disagree": 0}, "on_each_pair's_order": {"agree": 179, "disagree": 2, "too_close_to_tell": 9}, "mean_difference": -0.0205, "mean_absolute_difference_as_percent_of_the_mean_size": 5.1, "mean_absolute_difference_in_changes_between_members_as_percent_of_their_mean_size": 11.0}, "rev-vdW-DF2 against HSE06": {"on_each_member's_sign": {"agree": 20, "disagree": 0}, "on_each_pair's_order": {"agree": 179, "disagree": 2, "too_close_to_tell": 9}, "mean_difference": -0.062, "mean_absolute_difference_as_percent_of_the_mean_size": 6.1, "mean_absolute_difference_in_changes_between_members_as_percent_of_their_mean_size": 11.9}}}, {"quantity": "the (+1/0) level, in eV above the middle of each method's own gap", "methods_and_checks": ["Plane-wave DFT, of single defects or pairs in free-standing monolayers, in cells of 72 to 252 sites at Γ, with no spin–orbit coupling. Each charge's lowest shape and spin was searched for, and charged cells are corrected to a lone defect. HSE06, r²SCAN+rVV10 and rev-vdW-DF2 are relaxed on their own lattices. The screened hybrid, whose exact exchange follows the sheet's screening, is a single point on HSE06's structure. X_Y is X on a site of Y, v a vacancy, ad an adatom and i an interstitial. The levels missed their lab check, by about 15% of the gap against 12 that were measured on substrates, and ordered those no better than chance. HSE06's type of doping was right in 24 of 26 cases. No formation energy was checked against a measurement."], "members": [{"member": "v_S", "note": "HSE06's gap is 2.10 eV.", "HSE06": -1.02, "screened hybrid": -1.02, "r²SCAN+rVV10": -0.96, "rev-vdW-DF2": -1.01}, {"member": "H_S", "note": "HSE06's gap is 2.10 eV.", "HSE06": -0.37, "screened hybrid": -0.32, "r²SCAN+rVV10": -0.33, "rev-vdW-DF2": -0.29}, {"member": "B_S", "note": "HSE06's gap is 2.10 eV.", "HSE06": -1.03, "screened hybrid": -0.99, "r²SCAN+rVV10": -0.93, "rev-vdW-DF2": -0.89}, {"member": "C_S", "note": "HSE06's gap is 2.10 eV.", "HSE06": -1.18, "screened hybrid": -1.15, "r²SCAN+rVV10": -1.1, "rev-vdW-DF2": -1.1}, {"member": "N_S", "note": "HSE06's gap is 2.10 eV.", "HSE06": -1.0, "screened hybrid": -0.95, "r²SCAN+rVV10": -0.85, "rev-vdW-DF2": -0.83}, {"member": "O_S", "note": "HSE06's gap is 2.10 eV. The defect overlaps its images, so this value depends on the cell's size.", "HSE06": -1.3, "screened hybrid": -1.23}, {"member": "F_S", "note": "HSE06's gap is 2.10 eV.", "HSE06": 0.03, "screened hybrid": 0.11, "r²SCAN+rVV10": 0.1, "rev-vdW-DF2": 0.13}, {"member": "Si_S", "note": "HSE06's gap is 2.10 eV.", "HSE06": -1.18, "screened hybrid": -1.12, "r²SCAN+rVV10": -1.07, "rev-vdW-DF2": -1.05}, {"member": "P_S", "note": "HSE06's gap is 2.10 eV.", "HSE06": -1.26, "screened hybrid": -1.22, "r²SCAN+rVV10": -1.11, "rev-vdW-DF2": -1.08}, {"member": "Cl_S", "note": "HSE06's gap is 2.10 eV.", "HSE06": 0.3, "screened hybrid": 0.34, "r²SCAN+rVV10": 0.31, "rev-vdW-DF2": 0.33}, {"member": "Ge_S", "note": "HSE06's gap is 2.10 eV.", "HSE06": -0.85, "screened hybrid": -0.77, "r²SCAN+rVV10": -0.91, "rev-vdW-DF2": -0.76}, {"member": "As_S", "note": "HSE06's gap is 2.10 eV. At the charge +1, r²SCAN+rVV10 has another shape or spin than HSE06, and rev-vdW-DF2 starts from that.", "HSE06": -1.24, "screened hybrid": -1.19, "r²SCAN+rVV10": -1.12, "rev-vdW-DF2": -1.01}, {"member": "Se_S", "note": "No such level was found in or near the gap."}, {"member": "Br_S", "note": "HSE06's gap is 2.10 eV.", "HSE06": 0.29, "screened hybrid": 0.33, "r²SCAN+rVV10": 0.3, "rev-vdW-DF2": 0.31}, {"member": "Mo_S", "note": "HSE06's gap is 2.10 eV.", "HSE06": -0.52, "screened hybrid": -0.44, "r²SCAN+rVV10": -0.43, "rev-vdW-DF2": -0.36}, {"member": "Sb_S", "note": "HSE06's gap is 2.10 eV.", "HSE06": -1.04, "screened hybrid": -0.99, "r²SCAN+rVV10": -0.99, "rev-vdW-DF2": -0.98}, {"member": "Te_S", "note": "No such level was found in or near the gap."}, {"member": "I_S", "note": "HSE06's gap is 2.10 eV.", "HSE06": 0.28, "screened hybrid": 0.3, "r²SCAN+rVV10": 0.27, "rev-vdW-DF2": 0.28}, {"member": "Au_S", "note": "HSE06's gap is 2.10 eV.", "HSE06": -0.14, "screened hybrid": -0.1, "r²SCAN+rVV10": -0.12, "rev-vdW-DF2": -0.1}, {"member": "Bi_S", "note": "HSE06's gap is 2.10 eV.", "HSE06": -0.9, "screened hybrid": -0.85, "r²SCAN+rVV10": -0.87, "rev-vdW-DF2": -0.88}], "agreement": {"margin": 0.1, "all methods": {"on_each_member's_sign": {"agree": 16, "disagree": 0, "too_close_to_tell": 2}, "on_each_pair's_order": {"agree": 118, "disagree": 0, "too_close_to_tell": 35}}, "screened hybrid against HSE06": {"on_each_member's_sign": {"agree": 16, "disagree": 0, "too_close_to_tell": 2}, "on_each_pair's_order": {"agree": 132, "disagree": 0, "too_close_to_tell": 21}, "mean_difference": 0.0483, "mean_absolute_difference_as_percent_of_the_mean_size": 6.2, "mean_absolute_difference_in_changes_between_members_as_percent_of_their_mean_size": 3.5}, "r²SCAN+rVV10 against HSE06": {"on_each_member's_sign": {"agree": 16, "disagree": 0, "too_close_to_tell": 1}, "on_each_pair's_order": {"agree": 111, "disagree": 0, "too_close_to_tell": 25}, "mean_difference": 0.06, "mean_absolute_difference_as_percent_of_the_mean_size": 9.2, "mean_absolute_difference_in_changes_between_members_as_percent_of_their_mean_size": 10.2}, "rev-vdW-DF2 against HSE06": {"on_each_member's_sign": {"agree": 15, "disagree": 0, "too_close_to_tell": 2}, "on_each_pair's_order": {"agree": 108, "disagree": 0, "too_close_to_tell": 28}, "mean_difference": 0.0906, "mean_absolute_difference_as_percent_of_the_mean_size": 12.2, "mean_absolute_difference_in_changes_between_members_as_percent_of_their_mean_size": 12.1}}}, {"quantity": "the (0/-1) level, in eV above the middle of each method's own gap", "methods_and_checks": ["Plane-wave DFT, of single defects or pairs in free-standing monolayers, in cells of 72 to 252 sites at Γ, with no spin–orbit coupling. Each charge's lowest shape and spin was searched for, and charged cells are corrected to a lone defect. HSE06, r²SCAN+rVV10 and rev-vdW-DF2 are relaxed on their own lattices. The screened hybrid, whose exact exchange follows the sheet's screening, is a single point on HSE06's structure. X_Y is X on a site of Y, v a vacancy, ad an adatom and i an interstitial. The levels missed their lab check, by about 15% of the gap against 12 that were measured on substrates, and ordered those no better than chance. HSE06's type of doping was right in 24 of 26 cases. No formation energy was checked against a measurement."], "members": [{"member": "v_S", "note": "HSE06's gap is 2.10 eV.", "HSE06": 0.6, "screened hybrid": 0.67, "r²SCAN+rVV10": 0.68, "rev-vdW-DF2": 0.75}, {"member": "H_S", "note": "HSE06's gap is 2.10 eV.", "HSE06": 0.5, "screened hybrid": 0.54, "r²SCAN+rVV10": 0.56, "rev-vdW-DF2": 0.63}, {"member": "B_S", "note": "HSE06's gap is 2.10 eV.", "HSE06": -0.12, "screened hybrid": -0.07, "r²SCAN+rVV10": -0.05, "rev-vdW-DF2": -0.07}, {"member": "C_S", "note": "HSE06's gap is 2.10 eV.", "HSE06": 0.45, "screened hybrid": 0.42, "r²SCAN+rVV10": 0.44, "rev-vdW-DF2": 0.46}, {"member": "N_S", "note": "HSE06's gap is 2.10 eV.", "HSE06": 0.05, "screened hybrid": 0.06, "r²SCAN+rVV10": 0.09, "rev-vdW-DF2": 0.06}, {"member": "O_S", "note": "No such level was found in or near the gap."}, {"member": "F_S", "note": "HSE06's gap is 2.10 eV.", "HSE06": 1.06, "screened hybrid": 1.11, "r²SCAN+rVV10": 1.05, "rev-vdW-DF2": 1.05}, {"member": "Si_S", "note": "HSE06's gap is 2.10 eV.", "HSE06": 0.16, "screened hybrid": 0.1, "r²SCAN+rVV10": 0.16, "rev-vdW-DF2": 0.22}, {"member": "P_S", "note": "HSE06's gap is 2.10 eV.", "HSE06": -0.18, "screened hybrid": -0.16, "r²SCAN+rVV10": -0.12, "rev-vdW-DF2": -0.17}, {"member": "Cl_S", "note": "HSE06's gap is 2.10 eV.", "HSE06": 1.1, "screened hybrid": 1.12, "r²SCAN+rVV10": 1.03, "rev-vdW-DF2": 1.03}, {"member": "Ge_S", "note": "HSE06's gap is 2.10 eV.", "HSE06": 0.04, "screened hybrid": 0.0, "r²SCAN+rVV10": 0.05, "rev-vdW-DF2": 0.11}, {"member": "As_S", "note": "HSE06's gap is 2.10 eV.", "HSE06": -0.4, "screened hybrid": -0.37, "r²SCAN+rVV10": -0.31, "rev-vdW-DF2": -0.35}, {"member": "Se_S", "note": "No such level was found in or near the gap."}, {"member": "Br_S", "note": "HSE06's gap is 2.10 eV.", "HSE06": 1.09, "screened hybrid": 1.11, "r²SCAN+rVV10": 1.03, "rev-vdW-DF2": 1.03}, {"member": "Mo_S", "note": "HSE06's gap is 2.10 eV.", "HSE06": 0.44, "screened hybrid": 0.48, "r²SCAN+rVV10": 0.49, "rev-vdW-DF2": 0.62}, {"member": "Sb_S", "note": "HSE06's gap is 2.10 eV.", "HSE06": -0.17, "screened hybrid": -0.12, "r²SCAN+rVV10": -0.14, "rev-vdW-DF2": -0.12}, {"member": "Te_S", "note": "No such level was found in or near the gap."}, {"member": "I_S", "note": "HSE06's gap is 2.10 eV.", "HSE06": 1.08, "screened hybrid": 1.06, "r²SCAN+rVV10": 1.02, "rev-vdW-DF2": 1.03}, {"member": "Au_S", "note": "HSE06's gap is 2.10 eV.", "HSE06": 0.7, "screened hybrid": 0.75, "r²SCAN+rVV10": 0.73, "rev-vdW-DF2": 0.77}, {"member": "Bi_S", "note": "HSE06's gap is 2.10 eV.", "HSE06": -0.03, "screened hybrid": 0.02, "r²SCAN+rVV10": -0.01, "rev-vdW-DF2": -0.01}], "agreement": {"margin": 0.1, "all methods": {"on_each_member's_sign": {"agree": 12, "disagree": 0, "too_close_to_tell": 5}, "on_each_pair's_order": {"agree": 114, "disagree": 0, "too_close_to_tell": 22}}, "screened hybrid against HSE06": {"on_each_member's_sign": {"agree": 12, "disagree": 0, "too_close_to_tell": 5}, "on_each_pair's_order": {"agree": 114, "disagree": 0, "too_close_to_tell": 22}, "mean_difference": 0.0206, "mean_absolute_difference_as_percent_of_the_mean_size": 8.0, "mean_absolute_difference_in_changes_between_members_as_percent_of_their_mean_size": 7.0}, "r²SCAN+rVV10 against HSE06": {"on_each_member's_sign": {"agree": 13, "disagree": 0, "too_close_to_tell": 4}, "on_each_pair's_order": {"agree": 116, "disagree": 0, "too_close_to_tell": 20}, "mean_difference": 0.0194, "mean_absolute_difference_as_percent_of_the_mean_size": 9.2, "mean_absolute_difference_in_changes_between_members_as_percent_of_their_mean_size": 9.7}, "rev-vdW-DF2 against HSE06": {"on_each_member's_sign": {"agree": 13, "disagree": 0, "too_close_to_tell": 4}, "on_each_pair's_order": {"agree": 118, "disagree": 0, "too_close_to_tell": 18}, "mean_difference": 0.0394, "mean_absolute_difference_as_percent_of_the_mean_size": 12.9, "mean_absolute_difference_in_changes_between_members_as_percent_of_their_mean_size": 13.6}}}]}